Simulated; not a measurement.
{"molecule": "Mo(NH2)3", "what": "The cross section and rate for the ionisation of triamidomolybdenum by electrons, with its polarisability, in the gas", "formula": "H6MoN3", "ligands": {"NH2": "amido"}, "about": "Each species is calculated as one molecule in vacuum, in its lowest form found. Molecules are chosen to fill series, and some have never been made.", "series": ["The ions of M(NH2)3, in the gas", "The ions of MoX3, in the gas", "The ions of MoCp₃₋ₙ(NH2)ₙ, in the gas", "The ions of MoF₃₋ₙ(NH2)ₙ, in the gas", "The ions of MoCl₃₋ₙ(NH2)ₙ, in the gas", "The ions of Mo(NH2)ₙ, in the gas"], "method": {"structure": "The lowest form found of the neutral, a quartet, from starts that the learned potential OrbMol-v2 proposed. It was relaxed in ωB97X-D3(BJ), in PySCF.", "cross_section": "The binary-encounter-Bethe (BEB) model of Kim and Rudd (Phys. Rev. A 50, 3954), a formula with no fitted constant, on the binding and kinetic energies of Hartree–Fock orbitals from PySCF 2.15.1. Those are in def2-TZVP. The level with the largest share (99%) of the orbital that ωB97X-D3(BJ)'s ion lacks is moved to ωB97M-V's vertical ionisation energy, as is any that lies above that, and the others keep Hartree–Fock's energies, which are often too deep. The rates depend strongly on those levels, so they're rougher than the peak. It's the total over all the ions that a collision gives, but leaves out excitation followed by autoionisation. Orbitals of like energies are listed together. Atoms beyond Ne have that basis uncontracted, and SBKJC core potentials, after Huo and Kim (Chem. Phys. Lett. 319, 576). Ionisation from those cores is left out.", "on_G₀W₀'s_levels": "The same sum, on ωB97X-D3(BJ)'s orbitals in that basis, with their binding energies from PySCF's G₀W₀ (density-fitted, by analytic continuation), and with no level moved. Each estimates a band of the photoelectron spectrum, without spin–orbit coupling, though beyond about 20 eV a real band often breaks up into satellites. Levels that DFT puts deeper than 40 eV only keep DFT's energies, and are marked so. A level's make-up is Löwdin's, in the free atoms' orbitals. Each spin has levels of its own, which only roughly stand for the ion's multiplets.", "dipole_and_polarisability": "ωB97M-V without its VV10 term, in PySCF, with all electrons in x2c-TZVPPall and diffuse functions. The polarisability is the electronic part alone, from the dipole in small static fields."}, "checks_against_measurements": ["On 1 measured peak cross section of a transition metal's compound, BEB on Hartree–Fock's levels is off by 0.30 Å² (2.0%), but that is too few to judge. BEB on G₀W₀'s levels is off by 9.7%.", "The rates, and the cross sections away from the peak, aren't checked.", "On 23 measured first photoelectron bands of transition metals' compounds (mostly closed shells), G₀W₀ is off by a mean of 0.25 eV (2.6%) and at most 0.7 eV, which passes the limit of 5% that was set beforehand. Their deeper levels aren't checked.", "On 16 measured polarisabilities (of hydrides, halides, three metallocenes and OsO4), ωB97M-V is off by a mean of 0.31 Å³ (3.6%), which passes the limit of 6% that was set beforehand, as do its trends. It had no case like this one, so this counts as unchecked."], "vertical_ionisation_energy_eV": {"ωB97M-V": 8.08, "PBE0-D3(BJ)": 8.07, "r²SCAN-D4": 7.98, "B2GP-PLYP-D3(BJ)": 8.05, "CCSD(T)": 8.17}, "Hartree–Fock_orbitals_[binding_eV,kinetic_eV,electrons]": [[9.2, 40.9, 1], [9.5, 41.1, 1, "moved to the ionisation energy"], [9.9, 42.3, 1], [10.6, 37.4, 2], [10.6, 56.3, 2], [10.9, 38.8, 2], [14.3, 44.9, 4], [15.0, 41.4, 2], [16.9, 34.9, 4], [17.3, 34.8, 2], [29.4, 50.4, 6], [46.3, 51.6, 1], [48.5, 50.0, 2], [52.6, 49.9, 2], [54.0, 49.4, 1], [79.8, 33.2, 1], [83.9, 32.7, 1], [422.1, 601.9, 6]], "BEB_cross_section_Å²": {"10 eV": 0.241, "12 eV": 1.05, "15 eV": 2.54, "20 eV": 5.31, "30 eV": 9.11, "50 eV": 12.2, "70 eV": 13.0, "100 eV": 12.7, "200 eV": 10.3, "500 eV": 6.12, "1000 eV": 3.73}, "its_peak": {"eV": 76, "Å²": 13.0}, "BEB_rate_coefficient_for_Maxwellian_electrons_m³_per_s": {"kT = 2 eV": {"value": 5.2e-16, "with_the_methods'_highest_and_lowest_ionisation_energies": [5.1e-16, 5.3e-16]}, "kT = 3 eV": {"value": 3.6e-15, "with_the_methods'_highest_and_lowest_ionisation_energies": [3.5e-15, 3.6e-15]}, "kT = 5 eV": {"value": 2e-14, "with_the_methods'_highest_and_lowest_ionisation_energies": [2e-14, 2e-14]}, "kT = 10 eV": {"value": 9.6e-14, "with_the_methods'_highest_and_lowest_ionisation_energies": [9.5e-14, 9.6e-14]}}, "on_G₀W₀'s_levels": {"G₀W₀_levels_[binding_eV,kinetic_eV,electrons,make-up]": [[8.1, 40.2, 1, "70% Mo 4d, 22% Mo 5s"], [8.2, 55.0, 2, "91% Mo 4d"], [8.6, 43.4, 2, "100% N 2p"], [9.7, 39.3, 4, "90% N 2p"], [12.7, 46.4, 2, "64% N 2p, 23% Mo 4d"], [13.0, 46.1, 2, "61% N 2p, 28% Mo 4d"], [13.4, 42.0, 2, "70% N 2p"], [15.8, 35.6, 6, "64% N 2p, 31% H 1s"], [25.4, 51.2, 6, "62% N 2s, 30% H 1s"], [42.8, 51.1, 1, "100% Mo 4p", "DFT's"], [44.1, 49.9, 2, "96% Mo 4p", "DFT's"], [46.0, 50.0, 3, "98% Mo 4p", "DFT's"], [71.0, 33.3, 1, "97% Mo 4s", "DFT's"], [72.9, 33.1, 1, "97% Mo 4s", "DFT's"], [391.0, 601.4, 6, "100% N 1s", "DFT's"]], "BEB_cross_section_Å²": {"10 eV": 0.741, "12 eV": 2.04, "15 eV": 4.06, "20 eV": 7.4, "30 eV": 11.6, "50 eV": 14.9, "70 eV": 15.5, "100 eV": 15.0, "200 eV": 12.0, "500 eV": 7.04, "1000 eV": 4.27}, "its_peak": {"eV": 72, "Å²": 15.5}, "BEB_rate_coefficient_for_Maxwellian_electrons_m³_per_s": {"kT = 2 eV": 9.9e-16, "kT = 3 eV": 5.9e-15, "kT = 5 eV": 3e-14, "kT = 10 eV": 1.3e-13}, "agreement": "Its first level, at 8.10 eV, is within 1% of ωB97M-V's vertical ionisation energy. Its peak is 19% above that on Hartree–Fock's levels, and its rate at kT = 3 eV is 67% above theirs."}, "in_ωB97M-V": {"dipole_moment_D": 0.0, "mean_polarisability_Å³": 11.0}, "atoms_in_ωB97X-D3(BJ)_Å": "Mo 0.000 0.000 0.000; N -0.746 -1.400 -1.149; H -0.287 -2.271 -1.379; H -1.649 -1.363 -1.601; N -0.340 -0.032 1.929; H -1.120 0.416 2.390; H 0.237 -0.498 2.614; N 1.088 1.430 -0.779; H 2.092 1.401 -0.895; H 0.732 2.310 -1.126", "run_times": ["ωB97X-D3(BJ) relaxations of a neutral species, with its vibrations, and its single points in four functionals and with spin–orbit coupling, and its ions at that structure, its Hartree–Fock orbitals and its dipole in small fields, in PySCF (10 atoms): 1,004 s on 4 vCPUs (Intel Xeon).", "ωB97X-D3(BJ) single points of a neutral and its cation, with the neutral's Hartree–Fock orbitals and G0W0 levels, in PySCF (10 atoms): 108 s on 4 vCPUs (Intel Xeon)."]}